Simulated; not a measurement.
{"formula": "La3CoZn", "space_group": "C2/m", "property": "optical response and colour of a metal", "method": {"name": "r²SCAN", "program": "dft", "known_error": "In our tests on 21 metals, its reflectance near 633 nm missed the measured one by 4 percentage points in the median, but by 19 to 28 in copper, TiN and AuAl₂, and in an earlier test by 38 in VN."}, "notes": ["The spectrum is that of independent particles, without local fields or spin–orbit coupling. The free electrons' damping isn't calculated, but taken as 0.1 eV. The transitions between bands are smeared by 0.1 eV, and their lifetimes, which would smooth peaks and dips, are left out.", "A reflectance is a flat surface's at normal incidence, and the colour is that of its mirror reflection in daylight. They and ε are means over polarisations. The film is free-standing and has that mean ε, and the sunlight is AM1.5G. The sphere is far smaller than the wavelength, and a value for a range is a mean over photon energy.", "r²SCAN misplaces the f levels of La, so the transitions from or to them are unreliable.", "The lowest plasmon is taken as the first energy at which ε₁ rises through zero with an ε₂ under 2, or under 5 if that zero is sharp. The strongest peak of energy loss can lie far higher. Over 8 eV ε₁ often grazes zero, so the plasmon can be many eV wide, and another zero could have counted. Its energy hasn't been tested against measurement.", "The remaining notes are on the crystal's structure and ground state.", "r²SCAN puts the magnetic metals Cr, Fe and Co too low in energy beside many of their compounds, so one that has been made can seem unstable, most of all where that element is among its competing phases."], "structure": {"cell": {"a": 11.533, "b": 5.323, "c": 9.43, "beta": 112.7}, "sites": [["La", "4i", 0.115, 0, 0.2665], ["La", "4i", 0.1563, 0, 0.649], ["La", "4i", 0.3749, 0, 0.0765], ["Co", "4i", 0.0921, 0, 0.9397], ["Zn", "4i", 0.4161, 0, 0.5532]], "relaxed_in": "r²SCAN", "starting_structure": "a calculated one from the Alexandria database"}, "values": {"unscreened_plasma_energy_of_free_electrons_eV": 2.24, "least_unscreened_plasma_energy_over_polarisations_eV": 1.93, "polarisation_of_plasmon_and_onset": "in the direction in which the crystal conducts best", "lowest_plasmon_eV": 11.64, "interband_onset_eV": null, "reflectance_percent": {"450 nm": 59, "550 nm": 61, "633 nm": 58, "650 nm": 58}, "permittivity_at_633_nm": {"ε1": -3.0, "ε2": 23}, "interband_ε2": {"0.5 eV": 77, "0.75 eV": 60, "1 eV": 50, "1.25 eV": 38, "1.5 eV": 29, "2 eV": 23, "3 eV": 12, "5 eV": 5.6}, "plasmonic_quality_−ε1/ε2_at_633_nm": 0.13, "colour_CIELAB": {"L*": 82, "a*": -2, "b*": 1, "C*": 2}, "sunlight_absorbed_by_an_opaque_piece_percent": 37, "daylight_through_a_10_nm_film_percent": 20, "width_of_hyperbolic_range_eV": 0.0, "absorption_of_a_small_sphere_in_water_um2_per_um3": {"400 to 700 nm": 16, "700 to 1350 nm": 4.4}, "mean_interband_ε2_from_800_to_2500_nm": 49}, "ground_state": {"method": "r²SCAN", "program": "dft", "energy_above_hull_meV_per_atom": 57, "magnetic_order": "none"}, "notes_on_the_results": {"notes": ["The free electrons' plasma energy is 2.24 eV (2.4 at 51° from a, 2.3 along b and 1.9 at 28° from c). The plasmon is given for light polarised in the direction in which the crystal conducts best. With the transitions between bands, the lowest plasmon lies at 11.64 eV, where that polarisation's ε₁ rises through zero and ε₂, with the free electrons' part, is 0.59.", "For light polarised in the direction in which the crystal conducts best, the ε₂ of the transitions between bands is already over 1 at 0.3 eV, the lowest energy that is looked at, so no onset is given. A clear window, in which it stays under 1 just above the plasmon, is looked for only where the plasmon lies under 5 eV.", "At 633 nm, depending on the polarisation, the reflectance runs from 56 to 59%, a contrast of 3 points.", "The absorption of a small sphere of it in water has no strong, clear peak between 0.5 and 5 eV, but rises to 94 μm² per μm³ by 5 eV. The sphere's plasmon needs ε₁ near −3.5 and a small ε₂.", "From 0.35 eV to 1.07 eV, ε₁ is negative for one polarisation and positive for another. But to count as hyperbolic it has to be larger in size than ε₂ in both, and no such range is 0.05 eV wide. Within that stretch it comes nearest at 0.58 eV, where ε is −16 + 82i at 45° from a and 11 + 54i at 23° from c."]}, "run_times": {"this_property": ["r²SCAN single point with independent-particle optics (10 atoms, 240 k-points, 219 bands, k·p interpolation between the k-points): 74 s on 16 vCPUs (AMD EPYC)."]}}